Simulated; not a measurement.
{"formula": "CaPd2Al4", "space_group": "P4_2/mnm", "property": "optical response and colour of a metal", "method": {"name": "r²SCAN", "program": "dft", "known_error": "In our tests on 21 metals, its reflectance near 633 nm missed the measured one by 4 percentage points in the median, but by 19 to 28 in copper, TiN and AuAl₂, and in an earlier test by 38 in VN."}, "notes": ["The spectrum is that of independent particles, without local fields or spin–orbit coupling. The free electrons' damping isn't calculated, but taken as 0.1 eV. The transitions between bands are smeared by 0.1 eV, and their lifetimes, which would smooth peaks and dips, are left out.", "A reflectance is a flat surface's at normal incidence, and the colour is that of its mirror reflection in daylight. They and ε are means over polarisations. The film is free-standing and has that mean ε, and the sunlight is AM1.5G. The sphere is far smaller than the wavelength, and a value for a range is a mean over photon energy.", "The lowest plasmon is taken as the first energy at which ε₁ rises through zero with an ε₂ under 2, or under 5 if that zero is sharp. The strongest peak of energy loss can lie far higher. Over 8 eV ε₁ often grazes zero, so the plasmon can be many eV wide, and another zero could have counted. Its energy hasn't been tested against measurement."], "structure": {"cell": {"a": 7.703, "c": 4.157}, "sites": [["Ca", "2a", 0, 0, 0], ["Pd", "4f", 0.2767, 0.2767, 0], ["Al", "8i", 0.1602, 0.5859, 0]], "relaxed_in": "r²SCAN", "starting_structure": "a calculated one from the Alexandria database"}, "values": {"unscreened_plasma_energy_of_free_electrons_eV": 4.67, "least_unscreened_plasma_energy_over_polarisations_eV": 4.59, "polarisation_of_plasmon_and_onset": "none, as they are those of the mean ε", "lowest_plasmon_eV": 14.61, "interband_onset_eV": null, "reflectance_percent": {"450 nm": 59, "550 nm": 65, "633 nm": 67, "650 nm": 67}, "permittivity_at_633_nm": {"ε1": -11, "ε2": 20}, "interband_ε2": {"0.5 eV": 102, "0.75 eV": 72, "1 eV": 45, "1.25 eV": 33, "1.5 eV": 27, "2 eV": 19, "3 eV": 11, "5 eV": 5.3}, "plasmonic_quality_−ε1/ε2_at_633_nm": 0.57, "colour_CIELAB": {"L*": 84, "a*": 0, "b*": 5, "C*": 5}, "sunlight_absorbed_by_an_opaque_piece_percent": 31, "daylight_through_a_10_nm_film_percent": 24, "width_of_hyperbolic_range_eV": 0.0, "absorption_of_a_small_sphere_in_water_um2_per_um3": {"400 to 700 nm": 17, "700 to 1350 nm": 4.0}, "mean_interband_ε2_from_800_to_2500_nm": 53}, "ground_state": {"method": "r²SCAN", "program": "dft", "energy_above_hull_meV_per_atom": 68, "magnetic_order": "none"}, "notes_on_the_results": {"notes": ["The free electrons' plasma energy is 4.67 eV (4.6 across c and 4.8 along c). With the transitions between bands, the lowest plasmon lies at 14.61 eV, where the mean ε₁ rises through zero and ε₂, with the free electrons' part, is 0.74.", "The mean ε₂ of the transitions between bands is already over 1 at 0.3 eV, the lowest energy that is looked at, so no onset is given. A clear window, in which it stays under 1 just above the plasmon, is looked for only where the plasmon lies under 5 eV.", "The absorption of a small sphere of it in water has no strong, clear peak between 0.5 and 5 eV, but rises to 94 μm² per μm³ by 5 eV. The sphere's plasmon needs ε₁ near −3.5 and a small ε₂."]}, "run_times": {"this_property": ["r²SCAN single point with independent-particle optics (14 atoms, 224 k-points, 112-point k-mesh for the optics, 163 bands, k·p interpolation between the k-points): 1.8 min on 4 vCPUs (AMD EPYC)."]}}